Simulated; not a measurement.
{"formula": "HfMo2O8", "space_group": "C2/c", "property": "doping limits", "method": {"name": "r²SCAN supercells of the charged native defects, at one k-point, corrected for their size, and set against HSE06's band edges", "program": "VASP 6.6.1, with our DFT code for the band edges and the permittivity, and pydefect 0.10.1 for the correction", "known_error": "Where two crystals' limits differed by 0.75 eV or more, the one with the lower value had reached the higher measured carrier density in 26 of 26 p-type pairs, mostly against three oxides, and 36 of 47 n-type ones, and in wide gaps the limits can be too hopeful by 0.7 eV or more."}, "notes": ["The limits are from vacancies of Hf, Mo and O; interstitial Hf, Mo and O; the antisites O on Hf, O on Mo, Hf on O, Mo on O, Mo on Hf and Hf on Mo. Of the sites of O, only three were calculated. Net charges are in brackets, with any spin. With its electrons paired, each is taken at its usual charges, or, if it has none, at growing charges of both signs, up to one that is too great for it, and beyond 4 only as far as its ions' full charges lead. Unpaired electrons are tried where one of those states has a level for them. A listed state needn't be the defect's stable one anywhere in the gap, and at a high charge may include carriers that the host traps beside it. The supercell has 88 atoms, and its images lie 10.8 Å apart. There, at one mean-value k-point, away from Γ, VASP relaxed 131 defect structures with PBEsol, and then, with r²SCAN, each defect's best at each charge that it held. A relaxation stops, often at its first step in the second functional, once it is predicted to gain under 4 meV more in the first or 8 meV in the second, and that gain is counted. One that runs out of steps may have up to 50 meV left. The size correction (after Kumagai and Oba) uses a static permittivity of 10.8 to 15.3 by axis.", "A limit is the Fermi level at which the first of these native defects costs nothing, and says nothing of whether a dopant dissolves or is shallow.", "The remaining notes are on the crystal's structure and ground state.", "In a wide-gap oxide of Ti, V, Nb, Ta, Mo or W, the gap in r²SCAN is typically 0 to 15% below the measured edge of absorption, by our tests."], "caution": "Some of these results are doubtful; see the notes after them.", "structure": {"cell": {"a": 11.453, "b": 7.882, "c": 7.444, "beta": 122.28}, "sites": [["Hf", "4e", 0, 0.0192, 0.25], ["Mo", "8f", 0.2179, 0.278, 0.7577], ["O", "8f", 0.0931, 0.1127, 0.58], ["O", "8f", 0.1333, 0.4629, 0.6639], ["O", "8f", 0.1451, 0.2034, 0.2873], ["O", "8f", 0.1534, 0.1644, 0.9381]], "relaxed_in": "r²SCAN", "starting_structure": "a calculated one from the Materials Project"}, "values": {"host_band_gap_eV": 4.38, "p_type_limit_above_valence_band_eV": 1.9, "n_type_limit_below_conduction_band_eV": null, "growth_for_these_limits": "the best for each doping"}, "ground_state": {"method": "r²SCAN", "program": "our DFT code", "energy_above_hull_meV_per_atom": 0, "magnetic_order": "none"}, "notes_on_the_results": {"notes": ["Aligned by the mean electrostatic potential, HSE06's valence-band top lies 0.68 eV below r²SCAN's, and its conduction-band bottom 0.38 eV above r²SCAN's, whose gap is 3.31 eV with the supercell's settings. These values leave out spin–orbit coupling, which hardly changes the ground state's gap. HSE06 can make a gap this wide too narrow, and both limits too hopeful. In our tests the limits were up to 0.7 eV too hopeful in main-group oxides and nitrides, and the gaps fell shortest in salts, while those of titanates and a tantalate were about right. The chemical potentials are bounded by the crystal's competing phases, calculated in our DFT code with r²SCAN at 0 K, and by O₂ at 1000 K and 1 bar, with free energies from CODATA and the NIST-JANAF tables. Any lower form of its own formula is ignored.", "p-type limit: 1.90 eV, counted from the valence-band top into the gap. With the Fermi level there, the O vacancy (2+) and interstitial Hf (4+) cost nothing. This is in the growth that favours p-type doping most, with chemical potentials, counted from the elements at 0 K, of −9.27 eV for Hf, −4.98 eV for Mo and −1.10 eV for O, in equilibrium with O₂ gas at 1000 K and 1 bar.", "In that growth, with the Fermi level at the valence-band top, the formation energies, in the order in which the donors would pin it, are −3.80 eV for the O vacancy (2+), −7.60 eV for interstitial Hf (4+), −9.92 eV for interstitial Mo (6+), −8.24 eV for interstitial Mo (5+, spin 1/2), −4.89 eV for interstitial Hf (3+, spin 1/2), −9.40 eV for Hf on O (6+), −7.60 eV for Hf on O (5+, spin 1/2), −2.98 eV for Mo on Hf (2+), −9.55 eV for Mo on O (7+, spin 1/2), −10.64 eV for Mo on O (8+), −7.47 eV for Mo on O (6+, spin 1), −1.17 eV for the O vacancy (+, spin 1/2), −5.73 eV for Mo on O (5+, spin 3/2), −3.89 eV for Hf on O (4+), −3.05 eV for Mo on O (4+), −2.08 eV for Hf on O (3+, spin 1/2), −0.58 eV for Mo on Hf (+, spin 1/2), −0.62 eV for Mo on O (3+, spin 1/2), 1.60 eV for Hf on O (2+, spin 1), 1.70 eV for Mo on O (2+, spin 1), 5.18 eV for O on Hf (5+, spin 3/2), 5.49 eV for O on Hf (4+, spin 1), 7.03 eV for O on Mo (4+), 5.36 eV for O on Mo (3+, spin 1/2), 6.04 eV for O on Hf (3+, spin 1/2), 6.35 eV for O on Mo (2+, spin 1), 6.89 eV for O on Hf (2+, spin 1), 4.77 eV for Mo on O (+, spin 1/2), 7.59 eV for O on Mo (+, spin 1/2) and 8.07 eV for O on Hf (+, spin 1/2). Where a defect costs more at a greater charge, by these energies it never takes that charge with the Fermi level in the gap. Around the O vacancy (2+), one Mo atom nearby moves 1.1 Å away from the site, and then has 5 O at 1.75 to 2.01 Å.", "n-type limit: not settled, since a calculation gave no energy for the Mo vacancy (6−), which might pin first. The structures that did settle put it at 0.20 eV or more, counted from the conduction-band bottom into the gap. With the Fermi level at that value, the Hf vacancy (4−) costs nothing. This is with chemical potentials, counted from the elements at 0 K, of −8.36 eV for Hf, −3.74 eV for Mo and −1.52 eV for O, in equilibrium with solid HfO₂ from the Materials Project and solid Mo₉O₂₆ from the Materials Project.", "In that growth, with the Fermi level at the conduction-band bottom, the formation energies, in the order in which the acceptors would pin it, are −0.81 eV for the Hf vacancy (4−), −0.19 eV for Hf on Mo (2−), 0.51 eV for interstitial O (2−), 1.71 eV for the Hf vacancy (3−, spin 1/2), 4.38 eV for O on Mo (6−), 3.76 eV for O on Mo (5−, spin 1/2), 3.79 eV for O on Hf (4−), 6.63 eV for O on Hf (6−), 5.11 eV for O on Mo (4−), 3.89 eV for O on Hf (3−, spin 1/2), 5.25 eV for O on Mo (3−, spin 1/2), 1.89 eV for Hf on Mo (−, spin 1/2), 2.40 eV for interstitial O (−, spin 1/2), 5.59 eV for O on Hf (2−), 6.99 eV for O on Mo (2−), 7.82 eV for Mo on O (2−), 6.92 eV for Mo on O (−, spin 1/2), 8.15 eV for O on Hf (−, spin 1/2) and 9.16 eV for O on Mo (−, spin 1/2). Where a defect costs more at a greater charge, by these energies it never takes that charge with the Fermi level in the gap. Around the Hf vacancy (4−), its 8 nearest O (at first 2.11 to 2.29 Å away) move about 0.2 Å outwards.", "O on Hf (5−), O on Mo (8−), O on Mo (7−), Hf on O (2−), Hf on O (−), Mo on O (4−) and Mo on O (3−) are left out, since each doesn't hold that charge here, and gives electrons to the conduction band or to distant atoms. Whether a defect holds a charge was tested only in PBEsol or r²SCAN, so a state that is left out might be held with the Fermi level between r²SCAN's band edge and HSE06's. A hole or an electron in a wide orbital that is made of a band's own states is taken to move with that band's edge from r²SCAN to HSE06. The formation energies above include that change, which is 1.37 eV for O on Mo (4+), 0.76 eV for Hf on O (4+), 1.53 eV for Mo on O (2−) and 0.76 eV for Mo on O (−, spin 1/2).", "Another form of this crystal is 3 meV per atom lower, so this one may be unstable to a distortion that this supercell can't hold."]}, "run_times": {"this_property": ["Our DFT code, r²SCAN single point (22 atoms, 36 k-points): 14 s on 4 vCPUs (AMD EPYC).", "Our DFT code, HSE06 single point with band energies (22 atoms, 3×3×3 k-mesh, bands at 3 k-points): 88 s on 16 vCPUs (AMD EPYC).", "Our DFT code, r²SCAN single point with band energies (22 atoms, 75 k-points, bands at 4 k-points): 17 s on 4 vCPUs (AMD EPYC).", "Our DFT code, r²SCAN DFPT Γ-point phonons, permittivity and Born charges with their ground state (22 atoms, 36 k-points, further k-points of its own for the field's response): 57 s on 16 vCPUs (AMD EPYC).", "pydefect, finite-size charge corrections, 188 runs: 2 to 8 s each on 4 vCPUs, summing to 10 min.", "Its runs, timed or not, include those on the perfect crystal, and any on an element, but not those behind its hull of competing phases."]}}